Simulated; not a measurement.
{"subject": "Diffusion of one Cr adatom on Mo(110)", "series": ["Adatoms on Mo(110), in which the adatom changes", "Cr adatoms on metals' bcc (110) faces, in which the substrate's metal changes"], "substrate": "The cell has Mo₆₄ and one adatom, in 10.89 × 10.89 Å at 109°, and is 22.2 Å high. It was cut from the bcc crystal (a = 3.143 Å in r²SCAN+rVV10), with close-packed rows along x, and its lowest 32 atoms are held. The clean slab was relaxed in each semilocal method, also from one random shake, which found nothing lower by over 0.02 eV. No other reconstruction was tried, whatever the real face does.", "method": {"r²SCAN+rVV10": "Plane-wave PAW in the DFT code, with a cutoff of 510 eV (the middle of a smooth one), 3 × 3 k-points centred on Γ, Gaussian smearing of 0.15 eV extrapolated to zero, and a dipole correction. Spin is collinear, with a free moment. Each site and saddle is converged to 0.03 eV/Å on DFT's own forces, and each saddle's DFT curvature along its path is negative or nearly zero, unless a doubt says otherwise. Forces had an SCF tolerance of 1e-6 eV an atom, which is looser than the default. Each energy had the default, and the program's search for lower electronic states.", "PBEsol": "Converged in the same way at its own lattice constant (-0.4%), with a cutoff of 420 eV. Its points began at r²SCAN+rVV10's, and it had no search of its own for other sites or paths.", "RPBE": "Converged in the same way at its own lattice constant (+1.0%), with a cutoff of 420 eV. Its points began at r²SCAN+rVV10's, and it had no search of its own for other sites or paths.", "search": "The learned potential PET-OMat-S v1.0.0, corrected to this case's 18 r²SCAN+rVV10 points, proposed the structures. From 6 unlike places it found 1 site and traced 2 paths between sites, and 2 exchanges with one surface atom, of which DFT followed the lowest if it came within about 0.6 eV of the hops. Every energy here is DFT's, but which sites a saddle joins, and the stability of each point in other directions, rest on that corrected potential. An exchange that DFT didn't follow can still end far below the adatom's lowest site.", "left_out": "The energies have no zero-point or thermal part, and no spin–orbit coupling. The cell is neutral, and the surface has no defects but those named."}, "known_errors": ["Against 87 measured barriers on flat faces, mostly of metals, r²SCAN+rVV10's median error is 26% (0.08 eV), more often too high than too low, which misses our mark of 20%. Between cases that share an adatom or a substrate and differ by over 0.1 eV, it has the right order in 169 of 186 pairs, with a mean error of 47% of the mean difference. The measurements have errors too, and those of different laboratories sometimes differ severalfold. On the 67 that all three have, the median errors are 25% in r²SCAN+rVV10, 26% in PBEsol and 19% in RPBE.", "Against 26 measured adsorption energies of metal atoms, nearly all on metals, r²SCAN+rVV10's median error is 26% (0.53 eV; always guessing the measured median gives 15%), and it binds too strongly in 21. That misses our mark of 10%.", "A harder search from other starts, begun on another potential, was made for 24 random cases of this sort. It changed none of 31 barriers by over 0.03 eV, and 2 more had a value in only one of the searches. Rearranged structures are only met by chance, and it met one over 0.1 eV below the usual search's lowest in 1 of those cases. In one its lowest site was 1.6 eV (20%) higher.", "In 15 random cases on flat metals, two more layers with a finer k-mesh and more vacuum changed barriers by a mean of 0.01 eV (2% of their mean size) and at most 0.03 eV, and adsorption energies by a mean of 0.04 eV (1% or less of their mean size) and at most 0.14 eV. In 1 case the larger cell gave no barrier. In one more the two cells' lowest sites were unlike structures, 2.8 eV apart.", "In 11 random cases on flat metals, a wider cell changed barriers by a mean of 0.01 eV (3% of their mean size) and at most 0.07 eV, and adsorption energies by a mean of 0.04 eV (1% of their mean size) and at most 0.11 eV. In one more the two cells' lowest sites were unlike structures, 1.1 eV apart."], "meanings": "An adsorption energy is from the clean slab and the free atom, and is negative where the atom binds. A barrier for hopping is the highest saddle on the lowest route that was found from the adatom's lowest site to a copy of it, less that site's energy. A structure counts as rearranged, and not as a site, if an atom of the slab has left its place, or if the adatom lies over 2 Å below where it would touch the slab from above (by covalent radii).", "energies_eV": {"barrier for hopping, in the easiest direction": {"r²SCAN+rVV10": 0.305, "PBEsol": 0.393, "RPBE": 0.323}, "adsorption energy": {"r²SCAN+rVV10": -3.038, "PBEsol": -3.441, "RPBE": -2.689}}, "agreement_between_methods": ["The barrier for hopping spans 0.088 eV among these 3 methods, or 26% of their mean size.", "The adsorption energy spans 0.752 eV among these 3 methods, or 25% of their mean size.", "They agree on the sign of each energy that more than one of them gives."], "rates_per_second": {"about": "At 25, 100, 250 and 400 °C, for crossing one copy of that saddle from the site that its barrier counts from, by transition-state theory with no tunnelling or recrossing. Every method takes r²SCAN+rVV10's prefactors, which treat the adatom alone, on a held slab, as a quantum harmonic oscillator. The prefactors haven't been checked against measurements, and an error of 0.1 eV in a barrier changes a rate 49-fold at 25 °C and 5.6-fold at 400 °C.", "hopping, in the easiest direction": {"prefactor": "2.5e12, 2.5e12, 2.5e12, 2.5e12 (from vibrations of 2.0, 3.0 and 5.0 THz at the site, and 2.5 and 4.9 THz across the saddle)", "r²SCAN+rVV10": "1.7e7, 1.9e8, 2.9e9, 1.3e10", "PBEsol": "5.7e5, 1.2e7, 4.0e8, 2.8e9", "RPBE": "8.6e6, 1.1e8, 1.9e9, 9.4e9", "fastest_over_slowest": "31, 15, 7, 4.6"}}, "routes_in_r²SCAN+rVV10": {"barrier for hopping, in the easiest direction": "Routes of this height span the whole plane. On the corrected potential one of them has 1 move, of 2.7 Å, and advances by (-0.9, 2.6) Å."}, "sites_and_saddles_in_r²SCAN+rVV10": {"lowest site": {"place": "a long bridge (the lattice's own site)", "nearest_neighbours_A": "2 Mo at 2.61, 2 Mo at 2.98", "height_over_the_clean_slab's_outermost_atom_A": 2.06, "most_displaced_atom_of_the_slab": "Mo, by 0.05 Å", "adatom's_Bader_charge_e": 0.27, "adatom's_Hirshfeld_moment_muB": 4.01, "cell's_moment_muB": 3.33, "change_in_the_work_function_eV": -0.49, "atoms_around_the_adatom_A": "Cr 0.00 0.00 0.00; Mo -0.92 -1.31 -2.06; Mo 0.93 1.31 -2.06; Mo -1.79 1.27 -2.01; Mo 1.80 -1.27 -2.01; Mo 0.00 0.00 -4.20"}, "saddle of the hop": {"energy_over_the_lowest_site_eV": 0.305, "place": "a short bridge", "nearest_neighbours_A": "2 Mo at 2.61", "height_over_the_clean_slab's_outermost_atom_A": 2.15, "most_displaced_atom_of_the_slab": "Mo, by 0.07 Å", "adatom's_Bader_charge_e": 0.3, "adatom's_Hirshfeld_moment_muB": 4.28, "cell's_moment_muB": 3.8, "change_in_the_work_function_eV": -0.5, "adatom's_rough_share_of_the_motion_along_the_path": 0.98, "atoms_around_the_adatom_A": "Cr 0.00 0.00 0.00; Mo 1.42 0.02 -2.19; Mo -1.43 -0.01 -2.18; Mo -0.44 -2.54 -2.12; Mo 0.44 2.54 -2.12; Mo 2.26 -2.55 -2.12; Mo -2.27 2.55 -2.12"}}, "clean_surface": {"work_function_eV": {"r²SCAN+rVV10": 4.75, "PBEsol": 4.72, "RPBE": 4.43}, "top_layer's_d_band_centre_from_the_Fermi_level_eV": {"r²SCAN+rVV10": {"Mo": -0.22}}}, "free_atom": {"moment_muB": {"r²SCAN+rVV10": 6.0, "PBEsol": 6.0, "RPBE": 6.0}}, "notes_on_the_results": {"doubts": ["The methods give the adatom unlike spins at its lowest site, with 4.0 μB in r²SCAN+rVV10, 0.0 μB in PBEsol and 3.7 μB in RPBE."]}, "run_times": ["r²SCAN+rVV10 relaxation of a bulk metal in the DFT code (1 atoms): 9 s on 8 vCPUs (AMD EPYC).", "r²SCAN+rVV10 relaxation of a clean slab (64 atoms): 388 s on 16 vCPUs (AMD EPYC).", "search for sites and paths on the learned potential PET-OMat-S v1.0.0 (65 atoms): 123 s on 8 vCPUs (AMD EPYC).", "r²SCAN+rVV10 single points that steer the search in the DFT code, 3 runs (65 atoms): 229 to 719 s each on 16 vCPUs (AMD EPYC, AMD EPYC 9755, Intel Xeon).", "search for sites and paths on the learned potential PET-OMat-S v1.0.0, corrected to the DFT points so far, 3 runs (65 atoms): 124 to 216 s each on 8 vCPUs (AMD EPYC).", "r²SCAN+rVV10 points that settle a minimum, and its search for lower states, in the DFT code (65 atoms): 1,107 s on 16 vCPUs (Intel Xeon).", "r²SCAN+rVV10 points that settle a saddle, and its search for lower states, in the DFT code (65 atoms): 1,980 s on 16 vCPUs (AMD EPYC 9755).", "r²SCAN+rVV10 single point of a clean slab, with the search for lower states, in the DFT code (64 atoms): 464 s on 16 vCPUs (AMD EPYC).", "r²SCAN+rVV10 states of a free atom in the DFT code (1 atoms): 31 s on 8 vCPUs (AMD EPYC).", "r²SCAN+rVV10 single points for the adatom's vibrations in the DFT code, 2 runs (65 atoms): 883 to 1,227 s each on 16 vCPUs (Intel Xeon).", "PBEsol relaxation of a bulk metal in the DFT code (1 atoms): 7 s on 8 vCPUs (AMD EPYC).", "PBEsol relaxation of a clean slab, 2 runs (64 atoms): 19 to 195 s each on 16 vCPUs (AMD EPYC).", "PBEsol single point of a clean slab, with the search for lower states, in the DFT code (64 atoms): 199 s on 16 vCPUs (AMD EPYC).", "PBEsol states of a free atom in the DFT code (1 atoms): 10 s on 8 vCPUs (AMD EPYC).", "PBEsol points that settle a minimum, and its search for lower states, in the DFT code (65 atoms): 1,124 s on 16 vCPUs (AMD EPYC).", "PBEsol points that settle a saddle, and its search for lower states, in the DFT code (65 atoms): 911 s on 16 vCPUs (Intel Xeon).", "RPBE relaxation of a bulk metal in the DFT code (1 atoms): 7 s on 8 vCPUs (AMD EPYC).", "RPBE relaxation of a clean slab, 2 runs (64 atoms): 21 to 323 s each on 16 vCPUs (AMD EPYC).", "RPBE single point of a clean slab, with the search for lower states, in the DFT code (64 atoms): 215 s on 16 vCPUs (AMD EPYC).", "RPBE states of a free atom in the DFT code (1 atoms): 10 s on 8 vCPUs (AMD EPYC).", "RPBE points that settle a minimum, and its search for lower states, in the DFT code (65 atoms): 1,240 s on 16 vCPUs (AMD EPYC 9755).", "RPBE points that settle a saddle, and its search for lower states, in the DFT code (65 atoms): 723 s on 16 vCPUs (Intel Xeon)."]}